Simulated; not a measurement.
{"material": "amorphous Dy₀.₈Ta₀.₂O₁.₇ on GaN", "family": "amorphous insulators on GaN and silicon carbide", "design": {"channel": "GaN", "host": "Dy", "guest": "Ta", "share": 0.2, "nitrogen": 0}, "what": "one periodic stack of amorphous Dy₀.₈Ta₀.₂O₁.₇ and GaN(0001), with two interfaces", "formula": "Dy32Ga120Ta8H18N120O77", "method": "Quenched from the melt with the learned potential PET-MAD, and partly relaxed in r²SCAN (our DFT code) with the channel's inner planes held. The barriers use this stack's line-up, HSE06 edges for the channel, and dielectric-dependent PBE0 edges for the vibrating glass. The channel is two mirrored halves, whose backs are capped with hydrogen and face each other across a gap.", "check_against_measurements": {"summary": "Barriers for holes were compared with 18 photoemission values from three groups, mostly of simple oxides on GaN. A change of insulator within one group's values was 0.63 eV off, against 1.03 eV for predicting no change, but among the metal oxides alone it was hardly better than predicting no change. Barriers for electrons failed the same check (1.6 eV off, no better than no change), and oxynitrides, the interface's own dipole and the other properties are unchecked.", "properties": {"barrier for holes": {"bar": "missed, with an error in a change of 0.63 eV, where 0.5 was allowed and predicting no change gives 1.03", "least_change_taken_as_resolved": "0.65 eV"}}, "failed": {"barrier for electrons": "an error in a change of 1.63 eV, against a bar of 0.50 and 1.60 for predicting no change"}}, "known_limit": "Against 12 measured cases on GaN and SiC, ten of this method's conduction edges were within about 0.8 eV, as often high as low. MgO's was about 3 eV too low, and that of an oxide of Al and Ti 1.5 eV too high. So a change in the barrier for electrons between insulators was no better than predicting none. Where our DFT code holds a lanthanide's 4f shell in the core, it uses pslibrary's PAW files with an added f projector. That projector was set by agreement with VASP, so a repeat in VASP isn't wholly independent.", "caveats": ["The learned potential treated Dy as Y. DFT has Dy with its 4f shell in the core, so the edges leave out any 4f levels.", "By our own rule, a cell is partly crystallised if its cations' strongest Bragg peak is over half a perfect crystal's. Glassy ones have 0.15 to 0.4 of it, and some lie between.", "The hybrid's gaps of these glasses can miss those of real films by about 2 eV either way. Silica's is 9.9 eV against a measured 8.9 (Afanas'ev and Stesmans, 2000), and MgO's barriers on GaN are 2.3 eV for holes and 0.1 for electrons, against a measured 1.2 and 2.8 (Supardan and colleagues, 2019)."], "quench_ps": 13.8, "partly_crystallised": false, "strongest_bragg_peak_of_the_cations": 0.257, "barriers_ev": {"electrons": 1.001, "holes": 1.602}, "r2scan_gap_at_one_k_point_ev": 2.406, "largest_force_left_ev_angstrom": 0.155, "structure_from_learned_potential": {"lattice_angstrom": [[9.567, 5.524, 0.0], [-9.567, 5.524, 0.0], [0.0, 0.0, 45.911]], "sites_fractional": [["Ga", 0.9946, 0.4962, 0.6119], ["Ga", 0.1573, 0.8288, 0.6105], ["Ga", 0.0083, 0.0105, 0.6095], ["Ga", 0.1677, 0.3417, 0.6128], ["Ga", 0.3387, 0.6815, 0.6135], ["Ga", 0.3352, 0.1723, 0.6087], ["Ga", 0.4964, 0.507, 0.6089], ["Ga", 0.6715, 0.8398, 0.6091], ["Ga", 0.4968, 0.0104, 0.6127], ["Ga", 0.6664, 0.3513, 0.6109], ["Ga", 0.8328, 0.6753, 0.6117], ["Ga", 0.8255, 0.1653, 0.615], ["N", 0.1652, 0.6644, 0.5979], ["N", 0.3274, 0.9981, 0.5973], ["N", 0.1714, 0.1792, 0.5965], ["N", 0.3293, 0.5095, 0.5978], ["N", 0.5038, 0.8455, 0.5979], ["N", 0.4984, 0.3415, 0.5953], ["N", 0.6671, 0.6711, 0.5961], ["N", 0.8383, 0.0093, 0.597], ["N", 0.665, 0.1776, 0.5994], ["N", 0.8362, 0.5106, 0.5971], ["N", 0.9974, 0.838, 0.5964], ["N", 0.9955, 0.3292, 0.5987], ["Ga", 0.1667, 0.6656, 0.5552], ["Ga", 0.3327, 0.9991, 0.5547], ["Ga", 0.1673, 0.1689, 0.5543], ["Ga", 0.3318, 0.501, 0.555], ["Ga", 0.4998, 0.8346, 0.555], ["Ga", 0.5002, 0.3344, 0.5537], ["Ga", 0.6674, 0.6671, 0.5541], ["Ga", 0.8344, 0.0022, 0.5547], ["Ga", 0.6671, 0.1681, 0.5558], ["Ga", 0.8341, 0.5017, 0.5547], ["Ga", 0.9993, 0.8334, 0.5543], ["Ga", 0.9992, 0.3319, 0.5557], ["N", 0.0, 0.5, 0.5406], ["N", 0.1667, 0.8333, 0.5406], ["N", 0.0, 0.0, 0.5406], ["N", 0.1667, 0.3333, 0.5406], ["N", 0.3333, 0.6667, 0.5406], ["N", 0.3333, 0.1667, 0.5406], ["N", 0.5, 0.5, 0.5406], ["N", 0.6667, 0.8333, 0.5406], ["N", 0.5, 0.0, 0.5406], ["N", 0.6667, 0.3333, 0.5406], ["N", 0.8333, 0.6667, 0.5406], ["N", 0.8333, 0.1667, 0.5406], ["Ga", 0.0, 0.5, 0.498], ["Ga", 0.1667, 0.8333, 0.498], ["Ga", 0.0, 0.0, 0.498], ["Ga", 0.1667, 0.3333, 0.498], ["Ga", 0.3333, 0.6667, 0.498], ["Ga", 0.3333, 0.1667, 0.498], ["Ga", 0.5, 0.5, 0.498], ["Ga", 0.6667, 0.8333, 0.498], ["Ga", 0.5, 0.0, 0.498], ["Ga", 0.6667, 0.3333, 0.498], ["Ga", 0.8333, 0.6667, 0.498], ["Ga", 0.8333, 0.1667, 0.498], ["N", 0.1667, 0.6667, 0.484], ["N", 0.3333, 1.0, 0.484], ["N", 0.1667, 0.1667, 0.484], ["N", 0.3333, 0.5, 0.484], ["N", 0.5, 0.8333, 0.484], ["N", 0.5, 0.3333, 0.484], ["N", 0.6667, 0.6667, 0.484], ["N", 0.8333, 1.0, 0.484], ["N", 0.6667, 0.1667, 0.484], ["N", 0.8333, 0.5, 0.484], ["N", 0.0, 0.8333, 0.484], ["N", 1.0, 0.3333, 0.484], ["Ga", 0.1667, 0.6667, 0.4414], ["Ga", 0.3333, 1.0, 0.4414], ["Ga", 0.1667, 0.1667, 0.4414], ["Ga", 0.3333, 0.5, 0.4414], ["Ga", 0.5, 0.8333, 0.4414], ["Ga", 0.5, 0.3333, 0.4414], ["Ga", 0.6667, 0.6667, 0.4414], ["Ga", 0.8333, 1.0, 0.4414], ["Ga", 0.6667, 0.1667, 0.4414], ["Ga", 0.8333, 0.5, 0.4414], ["Ga", 0.0, 0.8333, 0.4414], ["Ga", 1.0, 0.3333, 0.4414], ["N", 0.0, 0.5, 0.4275], ["N", 0.1667, 0.8333, 0.4275], ["N", 0.0, 0.0, 0.4275], ["N", 0.1667, 0.3333, 0.4275], ["N", 0.3333, 0.6667, 0.4275], ["N", 0.3333, 0.1667, 0.4275], ["N", 0.5, 0.5, 0.4275], ["N", 0.6667, 0.8333, 0.4275], ["N", 0.5, 0.0, 0.4275], ["N", 0.6667, 0.3333, 0.4275], ["N", 0.8333, 0.6667, 0.4275], ["N", 0.8333, 0.1667, 0.4275], ["Ga", 0.0, 0.5, 0.3848], ["Ga", 0.1667, 0.8333, 0.3848], ["Ga", 0.0, 0.0, 0.3848], ["Ga", 0.1667, 0.3333, 0.3848], ["Ga", 0.3333, 0.6667, 0.3848], ["Ga", 0.3333, 0.1667, 0.3848], ["Ga", 0.5, 0.5, 0.3848], ["Ga", 0.6667, 0.8333, 0.3848], ["Ga", 0.5, 0.0, 0.3848], ["Ga", 0.6667, 0.3333, 0.3848], ["Ga", 0.8333, 0.6667, 0.3848], ["Ga", 0.8333, 0.1667, 0.3848], ["N", 0.1667, 0.6667, 0.3709], ["N", 0.3333, 1.0, 0.3709], ["N", 0.1667, 0.1667, 0.3709], ["N", 0.3333, 0.5, 0.3709], ["N", 0.5, 0.8333, 0.3709], ["N", 0.5, 0.3333, 0.3709], ["N", 0.6667, 0.6667, 0.3709], ["N", 0.8333, 1.0, 0.3709], ["N", 0.6667, 0.1667, 0.3709], ["N", 0.8333, 0.5, 0.3709], ["N", 0.0, 0.8333, 0.3709], ["N", 1.0, 0.3333, 0.3709], ["H", 0.3333, 1.0, 0.3487], ["H", 0.1667, 0.1667, 0.3487], ["H", 0.3333, 0.5, 0.3487], ["H", 0.5, 0.8333, 0.3487], ["H", 0.6667, 0.6667, 0.3487], ["H", 0.6667, 0.1667, 0.3487], ["H", 0.8333, 0.5, 0.3487], ["H", 0.0, 0.8333, 0.3487], ["H", 1.0, 0.3333, 0.3487], ["Ga", 0.0015, 0.4952, 0.9985], ["Ga", 0.164, 0.8316, 0.0027], ["Ga", 0.9975, 0.9959, 0.0001], ["Ga", 0.1671, 0.3307, 0.9997], ["Ga", 0.3299, 0.6639, 1.0], ["Ga", 0.3373, 0.1644, 0.0011], ["Ga", 0.5001, 0.4928, 0.9987], ["Ga", 0.6602, 0.8249, 0.9974], ["Ga", 0.4933, 0.9946, 0.9997], ["Ga", 0.672, 0.3327, 0.0003], ["Ga", 0.8343, 0.6643, 0.9997], ["Ga", 0.8323, 0.1631, 0.999], ["N", 0.164, 0.6633, 0.014], ["N", 0.3312, 0.9967, 0.0152], ["N", 0.1657, 0.1621, 0.0134], ["N", 0.3343, 0.4977, 0.0132], ["N", 0.4981, 0.8297, 0.0137], ["N", 0.5037, 0.3316, 0.0145], ["N", 0.6664, 0.6627, 0.0125], ["N", 0.8291, 0.9929, 0.0124], ["N", 0.6643, 0.1614, 0.0133], ["N", 0.8379, 0.5009, 0.0138], ["N", 0.9964, 0.8313, 0.0145], ["N", 0.9991, 0.3286, 0.0138], ["Ga", 0.1662, 0.6654, 0.0565], ["Ga", 0.3338, 0.0, 0.0571], ["Ga", 0.1665, 0.1661, 0.0563], ["Ga", 0.3338, 0.4998, 0.056], ["Ga", 0.5001, 0.8329, 0.0561], ["Ga", 0.501, 0.3338, 0.0566], ["Ga", 0.6666, 0.6664, 0.0557], ["Ga", 0.8323, 0.9988, 0.0557], ["Ga", 0.6664, 0.1659, 0.056], ["Ga", 0.8345, 0.5005, 0.0563], ["Ga", 0.9991, 0.8331, 0.0569], ["Ga", 0.9998, 0.3328, 0.0562], ["N", 0.0, 0.5, 0.0705], ["N", 0.1667, 0.8333, 0.0705], ["N", 0.0, 0.0, 0.0705], ["N", 0.1667, 0.3333, 0.0705], ["N", 0.3333, 0.6667, 0.0705], ["N", 0.3333, 0.1667, 0.0705], ["N", 0.5, 0.5, 0.0705], ["N", 0.6667, 0.8333, 0.0705], ["N", 0.5, 0.0, 0.0705], ["N", 0.6667, 0.3333, 0.0705], ["N", 0.8333, 0.6667, 0.0705], ["N", 0.8333, 0.1667, 0.0705], ["Ga", 0.0, 0.5, 0.1131], ["Ga", 0.1667, 0.8333, 0.1131], ["Ga", 0.0, 0.0, 0.1131], ["Ga", 0.1667, 0.3333, 0.1131], ["Ga", 0.3333, 0.6667, 0.1131], ["Ga", 0.3333, 0.1667, 0.1131], ["Ga", 0.5, 0.5, 0.1131], ["Ga", 0.6667, 0.8333, 0.1131], ["Ga", 0.5, 0.0, 0.1131], ["Ga", 0.6667, 0.3333, 0.1131], ["Ga", 0.8333, 0.6667, 0.1131], ["Ga", 0.8333, 0.1667, 0.1131], ["N", 0.1667, 0.6667, 0.1271], ["N", 0.3333, 1.0, 0.1271], ["N", 0.1667, 0.1667, 0.1271], ["N", 0.3333, 0.5, 0.1271], ["N", 0.5, 0.8333, 0.1271], ["N", 0.5, 0.3333, 0.1271], ["N", 0.6667, 0.6667, 0.1271], ["N", 0.8333, 1.0, 0.1271], ["N", 0.6667, 0.1667, 0.1271], ["N", 0.8333, 0.5, 0.1271], ["N", 0.0, 0.8333, 0.1271], ["N", 1.0, 0.3333, 0.1271], ["Ga", 0.1667, 0.6667, 0.1697], ["Ga", 0.3333, 1.0, 0.1697], ["Ga", 0.1667, 0.1667, 0.1697], ["Ga", 0.3333, 0.5, 0.1697], ["Ga", 0.5, 0.8333, 0.1697], ["Ga", 0.5, 0.3333, 0.1697], ["Ga", 0.6667, 0.6667, 0.1697], ["Ga", 0.8333, 1.0, 0.1697], ["Ga", 0.6667, 0.1667, 0.1697], ["Ga", 0.8333, 0.5, 0.1697], ["Ga", 0.0, 0.8333, 0.1697], ["Ga", 1.0, 0.3333, 0.1697], ["N", 0.0, 0.5, 0.1836], ["N", 0.1667, 0.8333, 0.1836], ["N", 0.0, 0.0, 0.1836], ["N", 0.1667, 0.3333, 0.1836], ["N", 0.3333, 0.6667, 0.1836], ["N", 0.3333, 0.1667, 0.1836], ["N", 0.5, 0.5, 0.1836], ["N", 0.6667, 0.8333, 0.1836], ["N", 0.5, 0.0, 0.1836], ["N", 0.6667, 0.3333, 0.1836], ["N", 0.8333, 0.6667, 0.1836], ["N", 0.8333, 0.1667, 0.1836], ["Ga", 0.0, 0.5, 0.2263], ["Ga", 0.1667, 0.8333, 0.2263], ["Ga", 0.0, 0.0, 0.2263], ["Ga", 0.1667, 0.3333, 0.2263], ["Ga", 0.3333, 0.6667, 0.2263], ["Ga", 0.3333, 0.1667, 0.2263], ["Ga", 0.5, 0.5, 0.2263], ["Ga", 0.6667, 0.8333, 0.2263], ["Ga", 0.5, 0.0, 0.2263], ["Ga", 0.6667, 0.3333, 0.2263], ["Ga", 0.8333, 0.6667, 0.2263], ["Ga", 0.8333, 0.1667, 0.2263], ["N", 0.1667, 0.6667, 0.2402], ["N", 0.3333, 1.0, 0.2402], ["N", 0.1667, 0.1667, 0.2402], ["N", 0.3333, 0.5, 0.2402], ["N", 0.5, 0.8333, 0.2402], ["N", 0.5, 0.3333, 0.2402], ["N", 0.6667, 0.6667, 0.2402], ["N", 0.8333, 1.0, 0.2402], ["N", 0.6667, 0.1667, 0.2402], ["N", 0.8333, 0.5, 0.2402], ["N", 0.0, 0.8333, 0.2402], ["N", 1.0, 0.3333, 0.2402], ["H", 0.3333, 1.0, 0.2624], ["H", 0.1667, 0.1667, 0.2624], ["H", 0.3333, 0.5, 0.2624], ["H", 0.5, 0.8333, 0.2624], ["H", 0.6667, 0.6667, 0.2624], ["H", 0.6667, 0.1667, 0.2624], ["H", 0.8333, 0.5, 0.2624], ["H", 0.0, 0.8333, 0.2624], ["H", 1.0, 0.3333, 0.2624], ["Dy", 0.6444, 0.9928, 0.9358], ["Dy", 0.8739, 0.4985, 0.8073], ["O", 0.8942, 0.3746, 0.8992], ["Dy", 0.3754, 0.1164, 0.7489], ["O", 0.1069, 0.7715, 0.7129], ["O", 0.3616, 0.1244, 0.8001], ["O", 0.6382, 0.7071, 0.6962], ["O", 0.8866, 0.3509, 0.8388], ["Ta", 0.7117, 0.7903, 0.7403], ["Ta", 0.2535, 0.3506, 0.8745], ["O", 0.3144, 0.0881, 0.7026], ["O", 0.5962, 0.221, 0.7238], ["O", 0.4672, 0.981, 0.765], ["O", 0.4185, 0.8656, 0.7092], ["O", 0.1155, 0.8615, 0.7985], ["O", 0.3682, 0.7268, 0.654], ["Dy", 0.3998, 0.4782, 0.765], ["O", 0.0512, 0.024, 0.6487], ["O", 0.6273, 0.5993, 0.7496], ["O", 0.9202, 0.6134, 0.8511], ["Dy", 0.3243, 0.8686, 0.8116], ["O", 0.0851, 0.1693, 0.8021], ["O", 0.692, 0.7891, 0.8528], ["Ta", 0.6304, 0.5504, 0.675], ["Dy", 0.0017, 0.3099, 0.9321], ["O", 0.0133, 0.1245, 0.7011], ["O", 0.7667, 0.0688, 0.897], ["O", 0.3533, 0.2908, 0.9028], ["O", 0.9072, 0.8227, 0.8995], ["O", 0.6818, 0.4816, 0.9022], ["Dy", 0.8911, 0.9951, 0.8764], ["O", 0.38, 0.6216, 0.7295], ["Dy", 0.7172, 0.9082, 0.8108], ["O", 0.1511, 0.047, 0.7604], ["Ta", 0.5248, 0.3255, 0.8075], ["Dy", 0.0853, 0.4948, 0.7456], ["O", 0.8311, 0.1497, 0.9589], ["O", 0.4373, 0.5223, 0.8703], ["O", 0.1639, 0.3132, 0.9597], ["O", 0.8829, 0.8344, 0.7207], ["O", 0.4762, 0.3315, 0.7621], ["Dy", 0.6932, 0.442, 0.7432], ["O", 0.5607, 0.7831, 0.7712], ["O", 0.6819, 0.309, 0.7844], ["O", 0.2399, 0.7096, 0.8499], ["O", 0.2052, 0.4737, 0.8985], ["Ta", 0.0103, 0.8316, 0.935], ["O", 0.002, 0.4756, 0.9587], ["Dy", 0.2937, 0.8145, 0.9336], ["O", 0.8397, 0.0974, 0.84], ["Ta", 0.423, 0.7988, 0.7474], ["O", 0.5552, 0.2578, 0.8444], ["O", 0.6459, 0.404, 0.6487], ["O", 0.7005, 0.3544, 0.9608], ["O", 0.4201, 0.4148, 0.8092], ["Dy", 0.8588, 0.5067, 0.9306], ["O", 0.9485, 0.4472, 0.6503], ["O", 0.6292, 0.8052, 0.9571], ["Dy", 0.8779, 0.9034, 0.6758], ["Dy", 0.5311, 0.3175, 0.9339], ["Dy", 0.4553, 0.7342, 0.8625], ["O", 0.1507, 0.8363, 0.9624], ["O", 0.0114, 0.4045, 0.7903], ["Ta", 0.9741, 0.2555, 0.8161], ["O", 0.5204, 0.8889, 0.827], ["O", 0.9016, 0.2851, 0.7296], ["O", 0.1771, 0.3538, 0.6554], ["O", 0.3561, 0.172, 0.9614], ["O", 0.8229, 0.6868, 0.6535], ["O", 0.2586, 0.9711, 0.8446], ["O", 0.3554, 0.1782, 0.6478], ["O", 0.6835, 0.9452, 0.7251], ["O", 0.1156, 0.5163, 0.6979], ["Dy", 0.2131, 0.1894, 0.6772], ["O", 0.7931, 0.1341, 0.6559], ["Dy", 0.6946, 0.5876, 0.8622], ["O", 0.7008, 0.8581, 0.6483], ["O", 0.0095, 0.9519, 0.841], ["Dy", 0.0635, 0.5104, 0.8683], ["Dy", 0.7238, 0.2108, 0.8722], ["O", 0.0791, 0.1949, 0.8971], ["Dy", 0.0209, 0.8093, 0.7527], ["O", 0.1301, 0.3669, 0.8444], ["Dy", 0.274, 0.8929, 0.6812], ["Dy", 0.072, 0.815, 0.8677], ["Dy", 0.191, 0.1595, 0.9362], ["Dy", 0.4513, 0.6178, 0.9349], ["O", 0.1178, 0.7823, 0.6493], ["O", 0.8411, 0.1223, 0.7843], ["O", 0.2518, 0.2081, 0.8485], ["Dy", 0.9665, 0.2948, 0.6819], ["O", 0.466, 0.9725, 0.9598], ["O", 0.5461, 0.1507, 0.9026], ["O", 0.761, 0.5173, 0.6995], ["O", 0.0602, 0.6965, 0.9112], ["O", 0.0057, 0.9779, 0.9572], ["Ta", 0.1615, 0.0474, 0.8134], ["Dy", 0.594, 0.9249, 0.6757], ["Dy", 0.7053, 0.148, 0.7527], ["O", 0.2582, 0.7109, 0.7698], ["O", 0.1878, 0.9713, 0.9095], ["Dy", 0.971, 0.6134, 0.6786], ["O", 0.6855, 0.5107, 0.8164], ["O", 0.8667, 0.6841, 0.9577], ["Dy", 0.53, 0.228, 0.6783], ["O", 0.4902, 0.0258, 0.6546], ["O", 0.5009, 0.4813, 0.9585], ["O", 0.3155, 0.6604, 0.9595], ["O", 0.4955, 0.5484, 0.6481], ["O", 0.9171, 0.5754, 0.7609], ["Dy", 0.3773, 0.1347, 0.8752], ["O", 0.1867, 0.3589, 0.7488], ["Dy", 0.0208, 0.1447, 0.7505], ["O", 0.4632, 0.7997, 0.9071], ["O", 0.4714, 0.3976, 0.6944], ["O", 0.8346, 0.8656, 0.7727], ["Dy", 0.3246, 0.5558, 0.682]]}, "structure_after_r2scan": {"lattice_angstrom": [[9.567, 5.524, 0.0], [-9.567, 5.524, 0.0], [0.0, 0.0, 45.911]], "sites_fractional": [["Ga", 0.9963, 0.495, 0.6116], ["Ga", 0.1583, 0.8265, 0.6101], ["Ga", 0.0087, 0.0081, 0.6105], ["Ga", 0.1676, 0.3406, 0.6127], ["Ga", 0.3405, 0.6808, 0.6133], ["Ga", 0.3356, 0.1699, 0.6092], ["Ga", 0.4979, 0.5064, 0.61], ["Ga", 0.6743, 0.8392, 0.6111], ["Ga", 0.4969, 0.0085, 0.6127], ["Ga", 0.6671, 0.3491, 0.6109], ["Ga", 0.8345, 0.6734, 0.6119], ["Ga", 0.8248, 0.1648, 0.6152], ["N", 0.167, 0.6629, 0.5976], ["N", 0.3281, 0.9966, 0.5972], ["N", 0.1716, 0.1773, 0.5971], ["N", 0.3313, 0.5085, 0.5982], ["N", 0.5072, 0.8453, 0.5984], ["N", 0.4985, 0.3404, 0.5959], ["N", 0.668, 0.6706, 0.597], ["N", 0.839, 0.008, 0.5979], ["N", 0.6646, 0.1759, 0.5993], ["N", 0.8368, 0.5089, 0.5972], ["N", 0.998, 0.8368, 0.5966], ["N", 0.9957, 0.3274, 0.5984], ["Ga", 0.167, 0.6654, 0.555], ["Ga", 0.3329, 0.999, 0.5546], ["Ga", 0.1672, 0.1686, 0.5546], ["Ga", 0.3323, 0.501, 0.5551], ["Ga", 0.5009, 0.8349, 0.5553], ["Ga", 0.5001, 0.3345, 0.554], ["Ga", 0.6674, 0.6673, 0.5546], ["Ga", 0.8344, 0.0019, 0.5552], ["Ga", 0.6669, 0.1679, 0.5557], ["Ga", 0.8342, 0.5017, 0.5547], ["Ga", 0.9992, 0.8334, 0.5544], ["Ga", 0.9991, 0.3315, 0.5555], ["N", 0.0, 0.5, 0.5406], ["N", 0.1667, 0.8333, 0.5406], ["N", 0.0, 0.0, 0.5406], ["N", 0.1667, 0.3333, 0.5406], ["N", 0.3333, 0.6667, 0.5406], ["N", 0.3333, 0.1667, 0.5406], ["N", 0.5, 0.5, 0.5406], ["N", 0.6667, 0.8333, 0.5406], ["N", 0.5, 0.0, 0.5406], ["N", 0.6667, 0.3333, 0.5406], ["N", 0.8333, 0.6667, 0.5406], ["N", 0.8333, 0.1667, 0.5406], ["Ga", 0.0, 0.5, 0.498], ["Ga", 0.1667, 0.8333, 0.498], ["Ga", 0.0, 0.0, 0.498], ["Ga", 0.1667, 0.3333, 0.498], ["Ga", 0.3333, 0.6667, 0.498], ["Ga", 0.3333, 0.1667, 0.498], ["Ga", 0.5, 0.5, 0.498], ["Ga", 0.6667, 0.8333, 0.498], ["Ga", 0.5, 0.0, 0.498], ["Ga", 0.6667, 0.3333, 0.498], ["Ga", 0.8333, 0.6667, 0.498], ["Ga", 0.8333, 0.1667, 0.498], ["N", 0.1667, 0.6667, 0.484], ["N", 0.3333, 1.0, 0.484], ["N", 0.1667, 0.1667, 0.484], ["N", 0.3333, 0.5, 0.484], ["N", 0.5, 0.8333, 0.484], ["N", 0.5, 0.3333, 0.484], ["N", 0.6667, 0.6667, 0.484], ["N", 0.8333, 1.0, 0.484], ["N", 0.6667, 0.1667, 0.484], ["N", 0.8333, 0.5, 0.484], ["N", 0.0, 0.8333, 0.484], ["N", 1.0, 0.3333, 0.484], ["Ga", 0.1667, 0.6667, 0.4414], ["Ga", 0.3333, 1.0, 0.4414], ["Ga", 0.1667, 0.1667, 0.4414], ["Ga", 0.3333, 0.5, 0.4414], ["Ga", 0.5, 0.8333, 0.4414], ["Ga", 0.5, 0.3333, 0.4414], ["Ga", 0.6667, 0.6667, 0.4414], ["Ga", 0.8333, 1.0, 0.4414], ["Ga", 0.6667, 0.1667, 0.4414], ["Ga", 0.8333, 0.5, 0.4414], ["Ga", 0.0, 0.8333, 0.4414], ["Ga", 1.0, 0.3333, 0.4414], ["N", 0.0, 0.5, 0.4275], ["N", 0.1667, 0.8333, 0.4275], ["N", 0.0, 0.0, 0.4275], ["N", 0.1667, 0.3333, 0.4275], ["N", 0.3333, 0.6667, 0.4275], ["N", 0.3333, 0.1667, 0.4275], ["N", 0.5, 0.5, 0.4275], ["N", 0.6667, 0.8333, 0.4275], ["N", 0.5, 0.0, 0.4275], ["N", 0.6667, 0.3333, 0.4275], ["N", 0.8333, 0.6667, 0.4275], ["N", 0.8333, 0.1667, 0.4275], ["Ga", 0.0, 0.5, 0.3848], ["Ga", 0.1667, 0.8333, 0.3848], ["Ga", 0.0, 0.0, 0.3848], ["Ga", 0.1667, 0.3333, 0.3848], ["Ga", 0.3333, 0.6667, 0.3848], ["Ga", 0.3333, 0.1667, 0.3848], ["Ga", 0.5, 0.5, 0.3848], ["Ga", 0.6667, 0.8333, 0.3848], ["Ga", 0.5, 0.0, 0.3848], ["Ga", 0.6667, 0.3333, 0.3848], ["Ga", 0.8333, 0.6667, 0.3848], ["Ga", 0.8333, 0.1667, 0.3848], ["N", 0.1667, 0.6667, 0.3709], ["N", 0.3333, 1.0, 0.3709], ["N", 0.1667, 0.1667, 0.3709], ["N", 0.3333, 0.5, 0.3709], ["N", 0.5, 0.8333, 0.3709], ["N", 0.5, 0.3333, 0.3709], ["N", 0.6667, 0.6667, 0.3709], ["N", 0.8333, 1.0, 0.3709], ["N", 0.6667, 0.1667, 0.3709], ["N", 0.8333, 0.5, 0.3709], ["N", 0.0, 0.8333, 0.3709], ["N", 1.0, 0.3333, 0.3709], ["H", 0.3333, 1.0, 0.3487], ["H", 0.1667, 0.1667, 0.3487], ["H", 0.3333, 0.5, 0.3487], ["H", 0.5, 0.8333, 0.3487], ["H", 0.6667, 0.6667, 0.3487], ["H", 0.6667, 0.1667, 0.3487], ["H", 0.8333, 0.5, 0.3487], ["H", 0.0, 0.8333, 0.3487], ["H", 1.0, 0.3333, 0.3487], ["Ga", 0.003, 0.4933, 0.9974], ["Ga", 0.1663, 0.8305, 0.0018], ["Ga", 0.0007, 0.9955, 0.9997], ["Ga", 0.1648, 0.3275, 0.9994], ["Ga", 0.3355, 0.6587, 0.0004], ["Ga", 0.3386, 0.1635, 0.0011], ["Ga", 0.5007, 0.4904, 0.9995], ["Ga", 0.6654, 0.8283, 0.9977], ["Ga", 0.4909, 0.989, 0.9995], ["Ga", 0.6738, 0.3316, 0.0], ["Ga", 0.8366, 0.6639, 0.9989], ["Ga", 0.8298, 0.1605, 0.9997], ["N", 0.1681, 0.6618, 0.013], ["N", 0.3314, 0.9952, 0.0151], ["N", 0.1674, 0.1612, 0.0134], ["N", 0.3336, 0.4915, 0.0138], ["N", 0.5009, 0.8274, 0.0139], ["N", 0.5058, 0.3298, 0.0146], ["N", 0.6685, 0.6628, 0.0122], ["N", 0.8333, 0.9937, 0.0126], ["N", 0.6616, 0.1583, 0.0133], ["N", 0.8402, 0.5006, 0.0133], ["N", 0.9988, 0.8303, 0.0141], ["N", 0.9979, 0.3272, 0.0137], ["Ga", 0.1664, 0.6652, 0.056], ["Ga", 0.3337, 0.9998, 0.057], ["Ga", 0.1666, 0.1661, 0.0562], ["Ga", 0.3333, 0.4986, 0.0563], ["Ga", 0.5005, 0.8329, 0.0562], ["Ga", 0.5012, 0.3333, 0.0566], ["Ga", 0.6671, 0.6666, 0.0556], ["Ga", 0.833, 0.9989, 0.0558], ["Ga", 0.6656, 0.1654, 0.056], ["Ga", 0.8348, 0.5006, 0.056], ["Ga", 0.9994, 0.833, 0.0566], ["Ga", 0.9997, 0.3329, 0.0561], ["N", 0.0, 0.5, 0.0705], ["N", 0.1667, 0.8333, 0.0705], ["N", 0.0, 0.0, 0.0705], ["N", 0.1667, 0.3333, 0.0705], ["N", 0.3333, 0.6667, 0.0705], ["N", 0.3333, 0.1667, 0.0705], ["N", 0.5, 0.5, 0.0705], ["N", 0.6667, 0.8333, 0.0705], ["N", 0.5, 0.0, 0.0705], ["N", 0.6667, 0.3333, 0.0705], ["N", 0.8333, 0.6667, 0.0705], ["N", 0.8333, 0.1667, 0.0705], ["Ga", 0.0, 0.5, 0.1131], ["Ga", 0.1667, 0.8333, 0.1131], ["Ga", 0.0, 0.0, 0.1131], ["Ga", 0.1667, 0.3333, 0.1131], ["Ga", 0.3333, 0.6667, 0.1131], ["Ga", 0.3333, 0.1667, 0.1131], ["Ga", 0.5, 0.5, 0.1131], ["Ga", 0.6667, 0.8333, 0.1131], ["Ga", 0.5, 0.0, 0.1131], ["Ga", 0.6667, 0.3333, 0.1131], ["Ga", 0.8333, 0.6667, 0.1131], ["Ga", 0.8333, 0.1667, 0.1131], ["N", 0.1667, 0.6667, 0.1271], ["N", 0.3333, 1.0, 0.1271], ["N", 0.1667, 0.1667, 0.1271], ["N", 0.3333, 0.5, 0.1271], ["N", 0.5, 0.8333, 0.1271], ["N", 0.5, 0.3333, 0.1271], ["N", 0.6667, 0.6667, 0.1271], ["N", 0.8333, 1.0, 0.1271], ["N", 0.6667, 0.1667, 0.1271], ["N", 0.8333, 0.5, 0.1271], ["N", 0.0, 0.8333, 0.1271], ["N", 1.0, 0.3333, 0.1271], ["Ga", 0.1667, 0.6667, 0.1697], ["Ga", 0.3333, 1.0, 0.1697], ["Ga", 0.1667, 0.1667, 0.1697], ["Ga", 0.3333, 0.5, 0.1697], ["Ga", 0.5, 0.8333, 0.1697], ["Ga", 0.5, 0.3333, 0.1697], ["Ga", 0.6667, 0.6667, 0.1697], ["Ga", 0.8333, 1.0, 0.1697], ["Ga", 0.6667, 0.1667, 0.1697], ["Ga", 0.8333, 0.5, 0.1697], ["Ga", 0.0, 0.8333, 0.1697], ["Ga", 1.0, 0.3333, 0.1697], ["N", 0.0, 0.5, 0.1836], ["N", 0.1667, 0.8333, 0.1836], ["N", 0.0, 0.0, 0.1836], ["N", 0.1667, 0.3333, 0.1836], ["N", 0.3333, 0.6667, 0.1836], ["N", 0.3333, 0.1667, 0.1836], ["N", 0.5, 0.5, 0.1836], ["N", 0.6667, 0.8333, 0.1836], ["N", 0.5, 0.0, 0.1836], ["N", 0.6667, 0.3333, 0.1836], ["N", 0.8333, 0.6667, 0.1836], ["N", 0.8333, 0.1667, 0.1836], ["Ga", 0.0, 0.5, 0.2263], ["Ga", 0.1667, 0.8333, 0.2263], ["Ga", 0.0, 0.0, 0.2263], ["Ga", 0.1667, 0.3333, 0.2263], ["Ga", 0.3333, 0.6667, 0.2263], ["Ga", 0.3333, 0.1667, 0.2263], ["Ga", 0.5, 0.5, 0.2263], ["Ga", 0.6667, 0.8333, 0.2263], ["Ga", 0.5, 0.0, 0.2263], ["Ga", 0.6667, 0.3333, 0.2263], ["Ga", 0.8333, 0.6667, 0.2263], ["Ga", 0.8333, 0.1667, 0.2263], ["N", 0.1667, 0.6667, 0.2402], ["N", 0.3333, 1.0, 0.2402], ["N", 0.1667, 0.1667, 0.2402], ["N", 0.3333, 0.5, 0.2402], ["N", 0.5, 0.8333, 0.2402], ["N", 0.5, 0.3333, 0.2402], ["N", 0.6667, 0.6667, 0.2402], ["N", 0.8333, 1.0, 0.2402], ["N", 0.6667, 0.1667, 0.2402], ["N", 0.8333, 0.5, 0.2402], ["N", 0.0, 0.8333, 0.2402], ["N", 1.0, 0.3333, 0.2402], ["H", 0.3333, 1.0, 0.2624], ["H", 0.1667, 0.1667, 0.2624], ["H", 0.3333, 0.5, 0.2624], ["H", 0.5, 0.8333, 0.2624], ["H", 0.6667, 0.6667, 0.2624], ["H", 0.6667, 0.1667, 0.2624], ["H", 0.8333, 0.5, 0.2624], ["H", 0.0, 0.8333, 0.2624], ["H", 1.0, 0.3333, 0.2624], ["Dy", 0.6287, 0.9968, 0.9338], ["Dy", 0.8704, 0.4891, 0.8073], ["O", 0.8928, 0.3737, 0.8984], ["Dy", 0.3739, 0.1025, 0.7492], ["O", 0.0831, 0.7885, 0.7102], ["O", 0.3633, 0.1132, 0.8003], ["O", 0.6714, 0.7062, 0.6989], ["O", 0.8828, 0.3396, 0.8379], ["Ta", 0.7015, 0.7769, 0.7435], ["Ta", 0.2603, 0.3479, 0.8728], ["O", 0.312, 0.0942, 0.7035], ["O", 0.5917, 0.2037, 0.7237], ["O", 0.4665, 0.9694, 0.7663], ["O", 0.3983, 0.8576, 0.7089], ["O", 0.1136, 0.8503, 0.7994], ["O", 0.3746, 0.7249, 0.6537], ["Dy", 0.4019, 0.4655, 0.7623], ["O", 0.0514, 0.0182, 0.6498], ["O", 0.6325, 0.5852, 0.7492], ["O", 0.9181, 0.6013, 0.8512], ["Dy", 0.324, 0.8584, 0.8112], ["O", 0.0841, 0.1598, 0.8024], ["O", 0.6956, 0.7867, 0.8559], ["Ta", 0.6369, 0.5454, 0.6756], ["Dy", 0.9757, 0.2837, 0.9315], ["O", 0.012, 0.1272, 0.6999], ["O", 0.7905, 0.0845, 0.9001], ["O", 0.3578, 0.2891, 0.9021], ["O", 0.903, 0.8074, 0.8993], ["O", 0.6773, 0.4872, 0.9043], ["Dy", 0.8911, 0.9854, 0.8772], ["O", 0.4059, 0.6257, 0.7269], ["Dy", 0.7099, 0.8896, 0.8127], ["O", 0.1501, 0.0388, 0.7631], ["Ta", 0.5241, 0.316, 0.8073], ["Dy", 0.078, 0.4834, 0.7464], ["O", 0.8107, 0.1435, 0.96], ["O", 0.4488, 0.5104, 0.8659], ["O", 0.1427, 0.2989, 0.9599], ["O", 0.8909, 0.8848, 0.7277], ["O", 0.477, 0.3176, 0.7613], ["Dy", 0.6947, 0.4271, 0.7424], ["O", 0.5567, 0.7693, 0.7723], ["O", 0.6811, 0.299, 0.7845], ["O", 0.2291, 0.7, 0.8484], ["O", 0.2337, 0.4981, 0.8918], ["Ta", 0.0189, 0.8359, 0.9341], ["O", 0.0072, 0.4761, 0.9573], ["Dy", 0.2785, 0.7655, 0.9355], ["O", 0.8335, 0.0856, 0.8409], ["Ta", 0.4259, 0.7942, 0.7456], ["O", 0.5541, 0.2474, 0.8447], ["O", 0.6455, 0.3974, 0.6489], ["O", 0.7048, 0.3544, 0.9605], ["O", 0.4171, 0.4033, 0.8067], ["Dy", 0.8618, 0.51, 0.9297], ["O", 0.9545, 0.4441, 0.6499], ["O", 0.6443, 0.8196, 0.9571], ["Dy", 0.883, 0.8919, 0.6789], ["Dy", 0.5331, 0.3139, 0.9339], ["Dy", 0.4333, 0.7076, 0.8635], ["O", 0.1541, 0.8303, 0.9613], ["O", 0.0046, 0.3865, 0.7898], ["Ta", 0.9695, 0.2396, 0.8158], ["O", 0.5106, 0.864, 0.8284], ["O", 0.8955, 0.2769, 0.7298], ["O", 0.1762, 0.3537, 0.6554], ["O", 0.3565, 0.172, 0.9615], ["O", 0.827, 0.6815, 0.6536], ["O", 0.2642, 0.9637, 0.8449], ["O", 0.3509, 0.1673, 0.6484], ["O", 0.6527, 0.9246, 0.727], ["O", 0.1137, 0.5188, 0.6987], ["Dy", 0.2107, 0.1897, 0.6771], ["O", 0.786, 0.1349, 0.656], ["Dy", 0.6958, 0.585, 0.8626], ["O", 0.7054, 0.8565, 0.6508], ["O", 0.0156, 0.9489, 0.8421], ["Dy", 0.0608, 0.4992, 0.8664], ["Dy", 0.7277, 0.2036, 0.8716], ["O", 0.0869, 0.2063, 0.8968], ["Dy", 0.0072, 0.8029, 0.7549], ["O", 0.125, 0.3522, 0.8435], ["Dy", 0.2661, 0.9018, 0.6807], ["Dy", 0.0742, 0.805, 0.8666], ["Dy", 0.1943, 0.1658, 0.9356], ["Dy", 0.4965, 0.6342, 0.9349], ["O", 0.1199, 0.7761, 0.6485], ["O", 0.8383, 0.1006, 0.784], ["O", 0.2583, 0.2023, 0.8477], ["Dy", 0.9624, 0.2904, 0.6822], ["O", 0.4477, 0.9459, 0.9605], ["O", 0.5533, 0.1439, 0.9039], ["O", 0.7656, 0.5032, 0.6989], ["O", 0.0674, 0.6955, 0.9107], ["O", 0.0122, 0.9792, 0.957], ["Ta", 0.1641, 0.0409, 0.8132], ["Dy", 0.5904, 0.9237, 0.6762], ["Dy", 0.7015, 0.1343, 0.7538], ["O", 0.2582, 0.6986, 0.7671], ["O", 0.1776, 0.9765, 0.9082], ["Dy", 0.9744, 0.6092, 0.6783], ["O", 0.6822, 0.4986, 0.8173], ["O", 0.8717, 0.6859, 0.9574], ["Dy", 0.5286, 0.223, 0.6786], ["O", 0.4866, 0.021, 0.6545], ["O", 0.5038, 0.4763, 0.9595], ["O", 0.3356, 0.6386, 0.96], ["O", 0.4976, 0.5442, 0.6498], ["O", 0.9185, 0.5664, 0.7606], ["Dy", 0.3789, 0.1267, 0.8757], ["O", 0.1872, 0.352, 0.7461], ["Dy", 0.0193, 0.1331, 0.7493], ["O", 0.465, 0.7959, 0.9071], ["O", 0.4818, 0.3958, 0.696], ["O", 0.8148, 0.8205, 0.778], ["Dy", 0.3188, 0.5535, 0.6815]]}, "definitions": "The barrier for holes is the channel's valence edge less the insulator's, and that for electrons is the insulator's conduction edge less the channel's. By our own rule, the glass's valence edge passes over one filled level for every 20 anions, which in oxides usually puts it 0.2 to 0.7 eV under the highest, and with nitrogen can put it further. Its conduction edge passes over up to as many empty levels that are spread over fewer than ten atoms.", "run_times": ["r²SCAN and HSE06 on the channel's crystal in our DFT code (4 atoms): 11 s on 16 vCPUs (Intel Xeon).", "melt, quench and vibrations of the glass with PET-MAD, 6 runs (97 atoms): 867 to 1,412 s each on 4 vCPUs (Intel Xeon).", "r²SCAN relaxation of the glass in our DFT code, 6 runs (97 atoms): 192 to 1,013 s each on 16 vCPUs (Intel Xeon).", "levels of the glass in our DFT code, once with HSE06 and twice with dielectric-dependent PBE0, 6 runs (97 atoms): 287 to 488 s each on 16 vCPUs (Intel Xeon).", "melt and quench of the insulator on the channel with PET-MAD, 10 runs (285 atoms): 912 to 1,509 s each on 16 vCPUs (AMD EPYC, Intel Xeon).", "r²SCAN relaxation of the stack in our DFT code, 10 runs (375 atoms): 426 to 1,205 s each on 16 vCPUs (Intel Xeon)."]}